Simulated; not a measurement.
{"material": "amorphous SiO₂/largely crystalline HfO₂ with an oxide layer of 50% Ba and 50% In, at 3.6×10¹⁴ cations/cm²", "family": "thinner and thicker dipole layers between amorphous silica and largely crystalline hafnia", "design": {"dopant": "Ba", "codopant": "In", "share": 50, "cations": 4}, "added_cations_1e14_per_cm2": {"Ba": 1.81, "In": 1.81}, "method": "Learned potentials made this structure. NEP89 quenched the two films, and PET-MAD relaxed them, and then, with every mass set to 25 u, melted the middle of the stack at 5000 K, held it at 3200 K for 4.5 ps, cooled it to 1400 K in 9 ps and then to 100 K, and relaxed it. r²SCAN at 500 eV (PAW, Γ point, dipole correction) then relaxed it for up to 12 steps, towards 0.12 eV/Å. Atoms tagged 0 stayed where the potentials put them, and those tagged 2 moved as one body. The undoped stacks' and crystalline oxides' values were calculated beforehand in the DFT code, with the same PAW files. A threshold shift is the vacuum step of a blank, which is the same stack with a layer of HfO₂, less this stack's. The blank's layer has as many cations as this one. What HSE06 adds to the blank is taken from a blank with eight. No cell was tested for whether bonds still join the silica to the hafnia.", "check_against_measurements": "At this dose the method failed its check. With La, Al and Y, mean shifts from the blank were 0.165 V off, where predicting no shift gives 0.166, though the three came out in the measured order. From the stack with no layer, which wasn't the check's zero, they were 0.05 V off. The measured values were interpolated or scaled from other doses, and the other elements and quantities are unchecked at this one. No measured shift was compared for Ba. No measured shift was compared for In.", "limits": "There is no silicon channel, gate metal or fixed charge, and the layer was put at the interface by hand. The potentials have no explicit long-range electrostatics. PET-MAD's energies favour large dipoles more than r²SCAN's do, so it probably exaggerates differences between layers. The slab's free faces can set its gap. The melt's height is fixed by an assumed volume for each oxide, which the added thickness mostly repeats.", "note": "This is one small glass. Its step scatters from glass to glass by 0.6 to 1.2 V, depending on the layer, so only the mean of many is a prediction. A state's shares are as the DFT code divides it among the atoms, and another division would give other shares.", "zero_of_the_shifts": "The blank only adds HfO₂ to HfO₂, which should shift nothing, yet its vacuum step lies 0.21 ± 0.05 V from that of the stack with no layer, for an unknown cause. So the zero of these shifts is unsure by about that much, and those from the blank were mostly more negative than the measured ones.", "threshold_shift_of_all_cells_V": {"mean": -0.468, "standard_error": 0.082, "cells": 128, "mean_from_the_stack_with_no_layer": -0.255}, "r2SCAN": {"vacuum_step_hafnia_less_silica_eV": -0.822, "slab_gap_eV": 3.355, "highest_filled_state_shares": {"Si": 0.0, "O": 0.95, "Hf": 0.05, "In": 0.0, "Ba": 0.0}, "lowest_empty_state_shares": {"Si": 0.01, "O": 0.51, "Hf": 0.32, "In": 0.15, "Ba": 0.01}, "threshold_shift_V": -1.347, "largest_force_left_eV_per_angstrom": 0.093, "dopants": {"Ba": {"effective_coordination_number": 6.87, "oxygen_bond_angstrom": 2.778, "share_of_its_oxygens_on_Si": 0.5, "share_of_its_oxygens_on_Hf": 0.81}, "In": {"effective_coordination_number": 4.55, "oxygen_bond_angstrom": 2.104, "share_of_its_oxygens_on_Si": 0.5, "share_of_its_oxygens_on_Hf": 0.62}}, "Si_O_Si_bridges": 41, "oxygens_on_one_Si": 14, "O_O_bonds": 0}, "structure_from_the_learned_potentials": {"cell_angstrom": [10.5, 10.5, 28.0], "elements": "Si Si O O Si O Si O Si Si O O O O O O Si O O Si O O Si O O O O O Si O O O O Si O O Si Si O O Si O Si Si O O Si Si O O O O O O Si O O O O O O O Si O O Si O Si Si O O Si O O O O O O Hf O Hf O O O Hf O O O O O O O Hf O O Hf O O O Hf O Hf Hf Hf Hf O Hf O Hf Hf O Hf O O O O O Hf O O Hf Hf O O Hf Hf O O O O O O O O O Hf Hf O O O Hf O Hf Hf O In Ba O O O Ba O In", "tags": "010100001110000111011110010011111110011000011100010101100011100111101110222111122111211111221222111121221221211221212112212121111211122211211112111111111", "positions_angstrom": [[4.026, 0.804, 6.029], [8.081, 4.563, 10.866], [7.85, 9.579, 5.183], [8.12, 5.64, 9.651], [6.425, 9.243, 5.941], [7.815, 1.216, 8.397], [9.622, 6.257, 5.858], [5.628, 2.714, 8.676], [4.912, 7.311, 11.143], [1.755, 3.173, 10.189], [1.391, 5.613, 11.733], [0.784, 2.546, 5.338], [5.471, 4.987, 5.389], [0.204, 5.222, 5.158], [9.85, 6.064, 7.477], [6.111, 7.344, 9.983], [6.825, 1.968, 9.484], [2.084, 9.781, 9.298], [6.724, 6.075, 7.45], [6.637, 6.094, 9.079], [0.522, 4.117, 9.595], [3.288, 3.766, 9.957], [0.056, 5.273, 12.553], [9.876, 7.841, 5.511], [8.093, 5.905, 5.349], [4.45, 8.798, 11.365], [2.8, 4.302, 5.277], [1.184, 4.244, 7.351], [6.761, 6.144, 13.281], [6.214, 0.867, 10.437], [1.307, 6.452, 9.17], [1.895, 1.837, 9.294], [8.427, 9.743, 14.914], [4.584, 3.922, 8.981], [5.584, 4.997, 9.622], [3.598, 0.368, 7.562], [8.024, 10.09, 8.306], [2.013, 6.663, 10.637], [5.343, 6.612, 12.602], [4.524, 2.376, 5.873], [1.084, 0.961, 5.641], [5.212, 10.276, 5.557], [9.383, 9.387, 5.753], [9.059, 10.178, 11.146], [9.538, 4.286, 11.626], [1.67, 4.65, 16.496], [1.238, 4.073, 5.739], [2.177, 0.593, 8.351], [4.113, 4.438, 7.53], [4.483, 1.563, 13.261], [6.049, 7.687, 5.542], [3.607, 6.5, 10.57], [2.629, 0.649, 5.161], [8.389, 9.59, 9.796], [7.565, 9.175, 13.666], [6.734, 9.429, 7.543], [9.28, 9.691, 7.358], [1.032, 0.646, 7.229], [7.618, 3.15, 10.296], [1.459, 2.758, 11.744], [1.691, 8.107, 11.299], [10.432, 10.447, 5.06], [4.257, 4.004, 5.973], [8.546, 9.262, 12.371], [7.263, 5.182, 12.087], [1.711, 9.672, 10.858], [0.161, 10.034, 11.122], [0.467, 5.274, 8.371], [1.991, 10.28, 17.169], [7.385, 7.562, 13.823], [2.554, 0.15, 11.827], [6.55, 6.152, 5.856], [5.406, 9.818, 22.128], [7.872, 8.399, 20.786], [2.856, 9.942, 22.241], [0.43, 1.611, 14.06], [2.771, 0.021, 14.599], [0.202, 1.221, 20.263], [2.49, 1.639, 13.367], [10.379, 9.97, 22.284], [9.708, 1.395, 21.932], [3.543, 0.22, 17.442], [0.071, 8.278, 20.216], [8.306, 6.483, 19.016], [9.475, 4.733, 21.799], [1.204, 10.16, 18.613], [9.712, 6.523, 13.064], [9.053, 9.724, 17.955], [8.156, 2.681, 14.07], [0.066, 4.739, 20.109], [2.967, 6.6, 22.169], [7.896, 4.547, 20.615], [4.983, 1.308, 18.208], [0.471, 3.058, 22.078], [8.34, 6.425, 22.259], [6.627, 10.004, 20.558], [6.038, 1.467, 16.396], [0.329, 3.005, 17.979], [5.336, 5.151, 20.166], [3.677, 4.024, 16.358], [5.435, 1.343, 20.323], [1.924, 6.712, 16.691], [4.111, 8.282, 21.68], [1.801, 3.054, 20.552], [7.53, 10.394, 16.67], [2.624, 8.309, 20.266], [1.512, 10.005, 20.635], [0.88, 6.747, 18.399], [4.163, 1.095, 21.932], [9.62, 2.484, 12.861], [9.431, 4.319, 16.225], [9.533, 8.074, 21.836], [0.28, 6.485, 22.14], [5.432, 8.289, 20.035], [2.701, 4.847, 20.325], [7.246, 4.224, 17.548], [5.688, 1.786, 22.94], [7.21, 3.293, 15.757], [0.973, 0.954, 16.591], [8.558, 3.005, 22.64], [6.837, 6.374, 20.742], [9.366, 5.989, 15.059], [7.946, 0.915, 21.21], [8.674, 2.413, 19.23], [4.23, 4.982, 21.834], [8.99, 4.173, 18.534], [1.894, 8.791, 16.54], [8.687, 1.631, 16.661], [2.567, 2.853, 15.053], [3.387, 3.059, 22.003], [0.732, 6.79, 15.158], [3.806, 6.06, 16.633], [5.35, 3.859, 15.403], [5.459, 6.811, 22.116], [2.641, 1.191, 20.411], [1.594, 6.509, 20.571], [0.622, 3.018, 15.864], [6.581, 0.005, 18.554], [5.919, 4.338, 22.62], [4.03, 3.025, 18.015], [9.985, 1.161, 18.238], [5.954, 9.267, 16.112], [9.596, 7.788, 18.323], [6.748, 2.852, 21.701], [7.299, 5.342, 14.649], [4.974, 0.166, 11.805], [6.16, 6.783, 17.143], [6.181, 9.963, 13.438], [0.122, 4.283, 13.872], [8.921, 7.262, 16.517], [0.548, 9.181, 14.099], [8.877, 1.212, 11.562], [4.788, 0.081, 14.984]]}, "structure_after_r2SCAN": {"cell_angstrom": [10.5, 10.5, 28.0], "elements": "Si Si O O Si O Si O Si Si O O O O O O Si O O Si O O Si O O O O O Si O O O O Si O O Si Si O O Si O Si Si O O Si Si O O O O O O Si O O O O O O O Si O O Si O Si Si O O Si O O O O O O Hf O Hf O O O Hf O O O O O O O Hf O O Hf O O O Hf O Hf Hf Hf Hf O Hf O Hf Hf O Hf O O O O O Hf O O Hf Hf O O Hf Hf O O O O O O O O O Hf Hf O O O Hf O Hf Hf O In Ba O O O Ba O In", "tags": "010100001110000111011110010011111110011000011100010101100011100111101110222111122111211111221222111121221221211221212112212121111211122211211112111111111", "positions_angstrom": [[4.026, 0.804, 6.029], [8.029, 4.594, 10.825], [7.85, 9.579, 5.183], [8.099, 5.682, 9.632], [6.425, 9.243, 5.941], [7.815, 1.216, 8.397], [9.622, 6.257, 5.858], [5.628, 2.714, 8.676], [4.847, 7.363, 11.046], [1.752, 3.185, 10.158], [1.357, 5.635, 11.736], [0.784, 2.546, 5.338], [5.471, 4.987, 5.389], [0.204, 5.222, 5.158], [9.85, 6.064, 7.477], [6.068, 7.378, 9.919], [6.824, 1.967, 9.479], [2.031, 9.767, 9.265], [6.724, 6.075, 7.45], [6.614, 6.115, 9.062], [0.515, 4.119, 9.581], [3.288, 3.774, 9.956], [-0.011, 5.305, 12.508], [9.876, 7.841, 5.511], [8.093, 5.905, 5.349], [4.372, 8.853, 11.207], [2.8, 4.302, 5.277], [1.184, 4.244, 7.351], [6.65, 6.174, 13.192], [6.216, 0.868, 10.434], [1.27, 6.465, 9.169], [1.917, 1.842, 9.285], [8.249, 9.793, 14.846], [4.586, 3.924, 8.979], [5.58, 5.005, 9.62], [3.598, 0.368, 7.562], [8.024, 10.09, 8.306], [1.98, 6.673, 10.628], [5.254, 6.677, 12.511], [4.524, 2.376, 5.873], [1.084, 0.961, 5.641], [5.212, 10.276, 5.557], [9.383, 9.387, 5.753], [9.02, 10.156, 11.112], [9.493, 4.332, 11.555], [1.499, 4.678, 16.453], [1.238, 4.073, 5.739], [2.177, 0.593, 8.351], [4.113, 4.438, 7.53], [4.352, 1.594, 13.198], [6.049, 7.687, 5.542], [3.565, 6.507, 10.496], [2.629, 0.649, 5.161], [8.366, 9.543, 9.774], [7.429, 9.198, 13.589], [6.734, 9.429, 7.543], [9.28, 9.691, 7.358], [1.032, 0.646, 7.229], [7.616, 3.162, 10.271], [1.416, 2.794, 11.702], [1.684, 8.11, 11.3], [10.432, 10.447, 5.06], [4.257, 4.004, 5.973], [8.459, 9.28, 12.337], [7.168, 5.194, 12.023], [1.674, 9.663, 10.828], [0.117, 9.977, 11.119], [0.467, 5.274, 8.371], [1.732, 10.321, 17.068], [7.286, 7.58, 13.756], [2.5, 0.19, 11.749], [6.55, 6.152, 5.856], [5.041, 9.865, 21.997], [7.507, 8.446, 20.654], [2.491, 9.989, 22.11], [0.287, 1.632, 13.959], [2.59, 0.049, 14.524], [-0.158, 1.244, 20.139], [2.358, 1.687, 13.306], [10.014, 10.017, 22.153], [9.343, 1.442, 21.8], [3.271, 0.267, 17.364], [-0.28, 8.316, 20.091], [8.009, 6.539, 18.878], [9.11, 4.78, 21.667], [0.893, 10.196, 18.482], [9.594, 6.541, 12.964], [8.78, 9.766, 17.845], [8.027, 2.744, 13.931], [-0.289, 4.802, 19.985], [2.602, 6.646, 22.038], [7.531, 4.594, 20.483], [4.727, 1.36, 18.067], [0.106, 3.105, 21.946], [7.976, 6.472, 22.128], [6.262, 10.05, 20.427], [5.797, 1.493, 16.241], [0.102, 3.04, 17.908], [4.974, 5.182, 20.034], [3.52, 4.107, 16.199], [5.07, 1.39, 20.191], [1.719, 6.741, 16.61], [3.746, 8.329, 21.548], [1.436, 3.101, 20.421], [7.296, 10.441, 16.565], [2.258, 8.356, 20.134], [1.147, 10.052, 20.504], [0.596, 6.778, 18.276], [3.798, 1.142, 21.801], [9.507, 2.516, 12.764], [9.255, 4.359, 16.135], [9.168, 8.121, 21.705], [-0.084, 6.532, 22.009], [5.047, 8.353, 19.901], [2.336, 4.894, 20.193], [7.011, 4.279, 17.363], [5.323, 1.833, 22.809], [6.998, 3.311, 15.606], [0.742, 1.009, 16.48], [8.193, 3.052, 22.509], [6.472, 6.421, 20.61], [9.197, 6.016, 14.956], [7.581, 0.962, 21.079], [8.391, 2.475, 19.084], [3.865, 5.03, 21.702], [8.731, 4.23, 18.398], [1.656, 8.826, 16.452], [8.42, 1.681, 16.543], [2.397, 2.905, 14.961], [3.022, 3.106, 21.871], [0.566, 6.793, 15.067], [3.61, 6.142, 16.46], [5.153, 3.89, 15.189], [5.094, 6.858, 21.984], [2.276, 1.238, 20.279], [1.229, 6.556, 20.44], [0.459, 3.078, 15.786], [6.304, 0.061, 18.427], [5.554, 4.385, 22.488], [3.885, 3.107, 17.838], [9.719, 1.21, 18.114], [5.747, 9.276, 15.995], [9.321, 7.827, 18.201], [6.383, 2.899, 21.569], [7.138, 5.365, 14.561], [4.846, 0.224, 11.714], [5.958, 6.839, 16.947], [6.036, 9.954, 13.328], [0.015, 4.306, 13.815], [8.726, 7.301, 16.379], [0.393, 9.206, 14.037], [8.858, 1.204, 11.461], [4.61, 0.089, 14.865]]}, "run_times": ["melt and quench of 2 cells with the learned potential PET-MAD, 64 runs (153 atoms): 2,117 to 4,718 s each on 4 vCPUs (AMD EPYC, Intel Xeon).", "r²SCAN relaxation, 128 runs (153 atoms): 93 to 873 s each on 16 vCPUs (AMD EPYC, Intel Xeon).", "HSE06 single point, 4 runs (153 atoms): 339 to 853 s each on 16 vCPUs (AMD EPYC, Intel Xeon)."]}